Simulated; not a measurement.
{"formula": "Fe3At8", "space_group": "C2/m", "property": "altermagnetism and spin splitting", "method": {"name": "r²SCAN+rVV10", "program": "dft", "known_error": "Its classing of a given order agreed with a second analysis for all 137 antiferromagnets in our tests, so it is as sure as the calculated order and structure."}, "notes": ["The values leave out spin–orbit coupling.", "The remaining notes are on the crystal's structure and ground state.", "Nearly all the compounds of At from which the hull is built are copies of like elements' compounds, so a missing competing phase is likelier than usual.", "The ground state's band edges weren't searched for again with spin–orbit coupling, so its gap with that may be too wide. The ground state's two gaps alone don't show whether spin–orbit coupling has inverted the bands.", "Without a U, the gap in r²SCAN+rVV10 of a compound with moments on an open d shell can be several times too narrow.", "With spin–orbit coupling a gap in r²SCAN+rVV10 is usually too narrow, unless the bands are inverted, so it needn't be nearer the real one than the gap without.", "r²SCAN+rVV10 can choose the wrong magnetic order, or give one to a crystal that really has none."], "structure": {"cell": {"a": 14.423, "b": 8.74, "c": 6.86, "beta": 90.92}, "sites": [["Fe", "2a", 0, 0, 0], ["Fe", "4i", 0.1679, 0, 0.6257], ["At", "4i", 0.1697, 0, 0.2389], ["At", "4i", 0.3408, 0, 0.7333], ["At", "8j", 0.0797, 0.2418, 0.7647]], "relaxed_in": "r²SCAN+rVV10", "starting_structure": "a guess, made by putting other elements into another crystal's structure, with its cell estimated from like compounds, by learned potentials and a fit to DFT's volumes"}, "values": {"is_altermagnet": false, "largest_spin_moment_within_a_sphere_μB": 3.6}, "ground_state": {"method": "r²SCAN+rVV10", "program": "dft", "energy_above_hull_meV_per_atom": 12, "magnetic_order": "antiferromagnetic"}, "notes_on_the_results": {"notes": ["In the calculated order, spins are parallel out to 3.56 Å, and opposed in all of the Fe1–Fe2 pairs at 4.89 Å and in all of the Fe2–Fe2 pairs at 5.12 Å. An element's sites are numbered as they come in the structure. The real crystal's pattern can be another.", "It isn't an altermagnet, since a translation takes one spin's atoms to the other's, which makes the two spins' bands the same at every k-point. None of the orders that were searched is one.", "The remaining notes are on the crystal's structure and ground state.", "r²SCAN puts the magnetic metals Cr, Fe and Co too low in energy beside many of their compounds, so one that has been made can seem unstable, most of all where that element is among its competing phases. Spin–orbit coupling, left out unless a result names it, is strong in At. In our r²SCAN tests it raised four astatides' formation energies by 0.2 eV per At atom, lowered KAtF₄'s by as much, and narrowed the astatides' gaps by up to 0.9 eV."]}}